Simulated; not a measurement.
{"formula": "LaScGe2O7", "space_group": "C2", "property": "lattice thermal conductivity", "of": {"temperature_K": 300}, "method": {"name": "the phonons' Boltzmann equation with three-phonon, four-phonon and isotope scattering, and wave-like tunnelling between branches, on forces from r²SCAN", "program": "The DFT code, phono3py 4.13 and FourPhonon 1.3, with our own scripts for the force constants", "known_error": "In our test of r²SCAN near 300 K on 44 crystals that are bonded in three dimensions, it lay typically 13% above single crystals' measured values and 50% above polycrystals', and one in ten was off by a factor of 2."}, "notes": ["The crystal is taken as perfectly ordered, and any mixing of its elements on one kind of site, as in a solid solution, would usually lower the conductivity, and greatly if their masses differ widely.", "The conductivity is a mean over directions, for the perfect lattice as it is at 0 K, whether or not that survives to this temperature.", "The force constants were fitted to the forces in 142 randomly displaced supercells, with Born charges found by perturbation theory with r²SCAN.", "The strongest bonds set the cubic forces' share, which says little of a loosely held atom.", "The carriers' medians are weighted by the heat that each mode carries, and that of the free path needn't be the product of the other two. These medians follow whichever modes still carry the heat, so more scattering can raise them.", "Branches are counted from the lowest at each wavevector.", "The phonons' mesh has 770 wavevectors, and a listed mode's share of the heat is that of all its equivalent wavevectors together. The modes nearest Γ also stand for the longer waves that the mesh misses, so their shares, and those of the lowest frequencies, depend on the mesh.", "Tunnelling between branches is in the conductivity, and is left out of the shares of the heat and of the medians.", "Wavevectors q are in the reciprocal axes of the conventional cell.", "The remaining notes are on the crystal's structure and ground state.", "The gap in r²SCAN is typically 20 to 30% too narrow, by our tests."], "structure": {"cell": {"a": 7.082, "b": 8.912, "c": 4.857, "beta": 100.08}, "sites": [["La", "2a", 0, 0, 0], ["Sc", "2a", 0, 0.5963, 0], ["Ge", "4c", 0.2228, 0.2788, 0.4229], ["O", "2b", 0, 0.2075, 0.5], ["O", "4c", 0.115, 0.7853, 0.2654], ["O", "4c", 0.1969, 0.4443, 0.228], ["O", "4c", 0.2242, 0.6298, 0.7859]], "relaxed_in": "r²SCAN", "starting_structure": "a calculated one from the Alexandria database"}, "values": {"conductivity_W_per_m_K": 3.7, "conductivity_by_axis_W_per_m_K": {"a": 4.2, "b": 2.9, "c": 4.0}, "principal_conductivities_W_per_m_K": [2.9, 3.6, 4.7], "isotopically_pure_conductivity_W_per_m_K": 3.8, "conductivity_in_100_nm_grains_W_per_m_K": 2.8, "conductivity_by_axis_within_one_100_nm_grain_W_per_m_K": {"a": 3.1, "b": 2.2, "c": 3.0}, "frequency_below_which_heat_is_carried_in_100_nm_grains_cm-1": {"50%": 79, "90%": 309}, "percent_of_heat_by_the_lowest_three_branches_in_100_nm_grains": 64, "lattice_thermal_diffusivity_mm2_per_s": 1.7, "isochoric_heat_capacity_MJ_per_m3_K": 2.26, "heat_carriers": {"median_free_path_nm": 23, "median_speed_km_per_s": 3.0, "median_lifetime_ps": 6.5, "percent_of_heat_capacity_that_carries_half_the_heat": 0.77}, "frequency_below_which_heat_is_carried_cm-1": {"50%": 61, "90%": 259}, "percent_of_heat_by_frequency_cm-1": {"0 to 50": 38, "50 to 100": 33, "100 to 150": 11, "150 to 200": 4, "200 to 250": 3, "250 to 300": 3, "300 to 350": 3, "350 to 400": 2, "over 400": 3}, "percent_of_heat_by_branch": {"1": 22, "2": 28, "3": 22, "4": 6, "5": 3, "6": 1, "7 to 33": 18}, "modes_that_carry_the_most_heat": [{"branch": 3, "at": "q = (0, 0, 1/11)", "equivalent_wavevectors": 2, "frequency_cm-1": 38, "speed_km_per_s": 6.2, "lifetime_ps": 28, "percent_of_heat": 3.6}, {"branch": 3, "at": "q = (1/7, 0, 0)", "equivalent_wavevectors": 2, "frequency_cm-1": 49, "speed_km_per_s": 7.0, "lifetime_ps": 16, "percent_of_heat": 2.9}, {"branch": 3, "at": "q = (1/7, 1/5, 0)", "equivalent_wavevectors": 4, "frequency_cm-1": 64, "speed_km_per_s": 6.3, "lifetime_ps": 9.7, "percent_of_heat": 2.6}, {"branch": 1, "at": "q = (1/7, 0, 0)", "equivalent_wavevectors": 2, "frequency_cm-1": 22, "speed_km_per_s": 3.6, "lifetime_ps": 47, "percent_of_heat": 2.3}, {"branch": 1, "at": "q = (0, 1/5, 1/11)", "equivalent_wavevectors": 4, "frequency_cm-1": 25, "speed_km_per_s": 2.5, "lifetime_ps": 52, "percent_of_heat": 2.3}, {"branch": 3, "at": "q = (0, 1/5, 0)", "equivalent_wavevectors": 2, "frequency_cm-1": 42, "speed_km_per_s": 5.4, "lifetime_ps": 17, "percent_of_heat": 2.1}, {"branch": 2, "at": "q = (0, 1/5, 1/11)", "equivalent_wavevectors": 4, "frequency_cm-1": 31, "speed_km_per_s": 3.9, "lifetime_ps": 21, "percent_of_heat": 2.1}, {"branch": 2, "at": "q = (1/7, 0, 0)", "equivalent_wavevectors": 2, "frequency_cm-1": 28, "speed_km_per_s": 3.8, "lifetime_ps": 36, "percent_of_heat": 1.9}], "heat_capacity_weighted_anharmonic_linewidth_percent_of_frequency": 2.3, "cubic_forces_at_classical_thermal_displacements_percent_of_harmonic": 15, "four_phonon_percent_of_heat_carrying_phonons_scattering": 13, "tunnelling_percent_of_conductivity": 9}, "ground_state": {"method": "r²SCAN", "program": "dft", "energy_above_hull_meV_per_atom": 10, "magnetic_order": "none"}, "notes_on_the_results": {"notes": ["The direction of the lowest principal value lies along b.", "The conductivity would be 15% higher without four-phonon scattering, and unchanged in the relaxation-time approximation.", "Our own correction for the longest sound waves, which phono3py's mesh samples poorly, gives 13% of the conductivity.", "The grains' walls are taken to scatter every phonon. The conductivity in grains includes 0.35 W/(m K) of tunnelling, which was calculated again with the walls' scattering added to the modes' widths. The values by axis within one grain include tunnelling.", "Tunnelling isn't calculated again for the mean values without four-phonon scattering and with one isotope of each element, but is held at 0.35 W/(m K).", "By the fitted force constants, the lowest optical mode at Γ is 81 cm⁻¹, moving the atoms mostly along c, with 61% of its kinetic energy on La, 16% on O, 12% on Sc and 11% on Ge; and the lowest mode of the waves that double the cell, at q = (1/2, 1/2, 0), is 46 cm⁻¹, with 58% of its kinetic energy on La, 21% on Ge and 16% on O. A mode can be low because its atoms are heavy, so these shares needn't show which atom is held most loosely.", "A separate calculation of its harmonic spectrum, by frozen waves, found no imaginary mode at its own wavevectors."]}, "run_times": {"this_property": ["Drawing of randomly displaced supercells: 2 s on 4 vCPUs (Intel Xeon).", "r²SCAN single point, 114 runs: from 11 s (33 atoms, 6 k-points) to 32 s (55 atoms, 6 k-points) on 4 vCPUs (AMD EPYC), summing to 37 min.", "r²SCAN single point, 32 runs: from 8 s (55 atoms, 2×2×2 k-mesh) to 15 s (55 atoms, 9 k-points) on 16 vCPUs (AMD EPYC), summing to 5.6 min.", "r²SCAN DFPT permittivity and Born charges with their ground state (11 atoms, 75 k-points, further k-points of its own for the field's response): 14 s on 16 vCPUs (AMD EPYC).", "phono3py and FourPhonon, phonon Boltzmann transport with three-phonon scattering and randomly sampled four-phonon processes, after a fit of force constants to given forces (11 atoms, 770 three-phonon q-points): 7.2 min on 16 vCPUs (Intel Xeon).", "Together these used 6.0 vCPU-hours."]}}